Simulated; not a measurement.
{"material": "amorphous SiO₂/largely crystalline HfO₂ with an oxide layer of 50% Be and 50% Ce", "family": "dipole layers between amorphous silica and largely crystalline hafnia", "design": {"dopant": "Be", "codopant": "Ce", "share": 50}, "added_cations_1e14_per_cm2": {"Be": 3.63, "Ce": 3.63}, "method": "Learned potentials made this structure. NEP89 quenched the two films, and PET-MAD relaxed them, and then, with every mass set to 25 u, melted the middle of the stack at 5000 K, held it at 3200 K for 4.5 ps, cooled it to 1400 K in 9 ps and then to 100 K, and relaxed it. r²SCAN at 500 eV (PAW, Γ point, dipole correction) then relaxed it for up to 12 steps, towards 0.12 eV/Å. Atoms tagged 0 stayed where the potentials put them, and those tagged 2 moved as one body. The undoped stacks' and crystalline oxides' values were calculated beforehand in the DFT code, with the same PAW files. A threshold shift is the vacuum step of a blank, which is the same stack with a layer of HfO₂, less this stack's.", "check_against_measurements": "This method missed its check: for six elements, differences between mean shifts were 0.32 V off, where 0.25 was allowed and predicting no change gives 0.44. That supports a large change's direction, and not its size. The other quantities are unchecked. No measured shift was compared for Be. No measured shift was compared for Ce.", "limits": "There is no silicon channel, gate metal or fixed charge, and the layer was put at the interface by hand. The potentials have no explicit long-range electrostatics. PET-MAD's energies favour large dipoles more than r²SCAN's do, so it probably exaggerates differences between layers. The slab's free faces can set its gap. The melt's height is fixed by an assumed volume for each oxide, which the added thickness mostly repeats.", "note": "This is one small glass. Its step scatters from glass to glass by 0.6 to 1.2 V, depending on the layer, so only the mean of many is a prediction. A state's shares are as the DFT code divides it among the atoms, and another division would give other shares.", "zero_of_the_shifts": "The blank only adds HfO₂ to HfO₂, which should shift nothing, yet its vacuum step lies 0.26 ± 0.05 V from that of the stack with no layer, for an unknown cause. So the zero of these shifts is unsure by about that much, and those from the blank were mostly more negative than the measured ones.", "threshold_shift_of_all_cells_V": {"mean": -0.338, "standard_error": 0.061, "cells": 125, "mean_from_the_stack_with_no_layer": -0.088}, "r2SCAN": {"vacuum_step_hafnia_less_silica_eV": -1.081, "slab_gap_eV": 1.375, "highest_filled_state_shares": {"O": 0.93, "Si": 0.04, "Hf": 0.0, "Ce": 0.01, "Be": 0.02}, "lowest_empty_state_shares": {"O": 0.04, "Si": 0.0, "Hf": 0.0, "Ce": 0.96, "Be": 0.0}, "threshold_shift_V": -0.773, "largest_force_left_eV_per_angstrom": 0.076, "dopants": {"Be": {"effective_coordination_number": 3.25, "oxygen_bond_angstrom": 1.599, "share_of_its_oxygens_on_Si": 0.64, "share_of_its_oxygens_on_Hf": 0.43}, "Ce": {"effective_coordination_number": 4.42, "oxygen_bond_angstrom": 2.208, "share_of_its_oxygens_on_Si": 0.53, "share_of_its_oxygens_on_Hf": 0.68}}, "Si_O_Si_bridges": 37, "oxygens_on_one_Si": 23, "O_O_bonds": 0}, "structure_from_the_learned_potentials": {"cell_angstrom": [10.5, 10.5, 28.0], "elements": "O O O O O O O O O O Si O O Si O Si O Si Si Si O O Si O Si Si O O O O O O O O O Si Si Si Si O O O O Si Si Si Si O O O O O O Si O Si Si Si O Si Si O O O Si O O O O O O O Hf O O Hf O O O Hf Hf O Hf O Hf Hf Hf Hf O Hf O O Hf O O O Hf Hf Hf O O O O O O O O O O O O Hf Hf O Hf Hf O O O Hf O O Hf O O O O O Hf O O O O O O Hf O O Hf O O O O Hf O Ce O O Ce Be Ce Be O O O O O O Ce Be O O Be O", "tags": "00000010100110011001011100111000000101111111001101010010101110101011111111121122221111221121212211222221111222121122121111112121212212212211222211111111111111111111", "positions_angstrom": [[5.554, 1.892, 5.985], [6.562, 4.452, 5.477], [10.26, 9.547, 7.423], [0.335, 1.472, 8.541], [4.855, 10.169, 7.35], [3.696, 0.195, 5.009], [7.748, 3.613, 9.504], [0.95, 10.071, 5.096], [1.072, 7.82, 15.039], [6.982, 8.707, 7.451], [5.445, 3.518, 6.279], [3.887, 2.816, 13.162], [6.059, 3.034, 11.569], [2.313, 3.588, 5.913], [0.058, 5.784, 7.688], [3.504, 7.136, 9.231], [10.169, 6.546, 17.044], [0.138, 5.9, 6.074], [1.889, 1.726, 8.145], [5.106, 6.873, 13.698], [4.656, 7.613, 8.255], [2.304, 6.731, 8.225], [1.366, 3.225, 17.973], [0.096, 5.556, 13.581], [2.177, 0.62, 5.469], [10.296, 10.442, 8.751], [5.988, 6.838, 12.218], [4.581, 1.018, 11.187], [8.534, 2.134, 11.454], [8.821, 9.131, 5.392], [3.919, 3.954, 5.822], [5.776, 3.847, 7.869], [0.394, 7.495, 5.724], [2.238, 0.575, 7.078], [6.264, 9.827, 5.209], [8.626, 0.513, 11.352], [7.304, 8.705, 5.837], [4.516, 2.566, 11.675], [1.022, 6.024, 8.93], [9.112, 8.996, 14.546], [9.022, 0.067, 9.803], [6.551, 5.833, 9.827], [2.48, 4.991, 12.283], [2.819, 4.746, 10.768], [7.601, 5.665, 5.919], [6.919, 4.729, 8.673], [7.56, 3.359, 11.115], [2.934, 8.294, 10.258], [7.612, 5.646, 7.542], [3.834, 5.876, 10.145], [9.173, 5.46, 5.473], [7.218, 10.309, 11.743], [2.057, 3.175, 7.461], [10.387, 9.056, 5.88], [0.89, 9.736, 9.717], [5.102, 0.3, 5.865], [7.148, 6.17, 11.309], [5.566, 8.991, 8.215], [1.478, 4.745, 9.802], [1.322, 8.44, 10.513], [7.86, 5.273, 15.779], [7.103, 7.134, 5.382], [2.757, 4.774, 14.933], [1.957, 2.213, 5.047], [9.452, 0.114, 14.246], [1.336, 4.87, 5.563], [5.299, 9.701, 9.67], [9.632, 0.105, 12.585], [3.664, 3.391, 10.595], [0.479, 7.132, 10.008], [2.982, 1.304, 9.238], [5.514, 0.347, 15.169], [4.674, 4.724, 15.829], [4.827, 5.232, 13.724], [8.351, 6.929, 19.357], [1.33, 7.202, 21.459], [4.988, 6.892, 15.448], [7.894, 4.363, 18.714], [8.33, 5.836, 22.934], [10.08, 4.537, 22.563], [4.832, 1.952, 21.462], [4.832, 5.833, 22.931], [9.959, 5.786, 18.883], [4.836, 1.545, 19.369], [2.343, 8.719, 13.693], [8.681, 8.036, 16.328], [6.578, 9.785, 22.561], [6.583, 4.54, 22.561], [10.089, 9.14, 17.246], [6.508, 0.381, 18.731], [6.579, 8.313, 21.169], [2.308, 4.537, 17.913], [1.329, 1.951, 21.463], [7.068, 9.111, 16.674], [1.329, 8.642, 22.984], [8.328, 0.584, 22.938], [5.21, 8.932, 15.977], [9.859, 10.425, 18.897], [10.078, 9.787, 22.562], [3.081, 3.062, 21.177], [10.08, 3.063, 21.175], [8.327, 8.642, 22.981], [4.834, 3.393, 22.988], [4.749, 9.932, 17.914], [1.474, 9.721, 18.915], [4.923, 7.059, 19.407], [1.228, 6.686, 19.384], [4.827, 0.583, 22.933], [10.08, 8.312, 21.171], [3.08, 8.314, 21.171], [2.17, 0.508, 16.893], [8.33, 7.201, 21.456], [3.184, 6.15, 18.771], [5.833, 8.49, 13.976], [4.829, 7.201, 21.457], [3.081, 4.537, 22.564], [1.765, 2.091, 19.092], [1.331, 5.832, 22.932], [8.223, 0.966, 14.803], [6.592, 5.887, 18.818], [7.444, 6.361, 16.984], [1.216, 2.81, 16.39], [1.613, 8.912, 16.852], [3.206, 9.305, 15.48], [8.331, 3.394, 22.988], [10.002, 1.294, 17.426], [10.077, 5.784, 20.976], [8.33, 1.686, 19.359], [8.33, 1.95, 21.463], [4.916, 5.166, 17.804], [1.329, 3.39, 22.991], [3.072, 0.535, 20.977], [3.356, 10.35, 13.133], [3.08, 5.786, 20.977], [10.076, 0.534, 20.978], [3.12, 0.492, 18.777], [4.83, 8.641, 22.985], [6.577, 0.535, 20.977], [8.579, 2.792, 17.647], [8.081, 9.666, 19.057], [1.327, 0.582, 22.936], [6.582, 5.785, 20.974], [6.583, 3.064, 21.174], [3.078, 9.788, 22.562], [8.37, 6.485, 14.787], [5.339, 9.553, 12.105], [6.606, 4.339, 15.514], [8.346, 7.259, 11.37], [9.67, 7.275, 13.016], [3.409, 4.522, 13.403], [0.821, 5.265, 15.501], [6.937, 0.907, 15.622], [3.72, 7.555, 13.066], [0.404, 0.479, 14.931], [7.024, 1.53, 17.109], [9.068, 4.222, 16.095], [1.031, 8.502, 12.11], [7.864, 4.787, 11.859], [3.492, 1.311, 14.935], [0.685, 1.274, 16.316], [2.831, 7.474, 17.392], [10.404, 3.82, 18.45], [4.172, 0.548, 9.749], [4.248, 2.753, 16.079]]}, "structure_after_r2SCAN": {"cell_angstrom": [10.5, 10.5, 28.0], "elements": "O O O O O O O O O O Si O O Si O Si O Si Si Si O O Si O Si Si O O O O O O O O O Si Si Si Si O O O O Si Si Si Si O O O O O O Si O Si Si Si O Si Si O O O Si O O O O O O O Hf O O Hf O O O Hf Hf O Hf O Hf Hf Hf Hf O Hf O O Hf O O O Hf Hf Hf O O O O O O O O O O O O Hf Hf O Hf Hf O O O Hf O O Hf O O O O O Hf O O O O O O Hf O O Hf O O O O Hf O Ce O O Ce Be Ce Be O O O O O O Ce Be O O Be O", "tags": "00000010100110011001011100111000000101111111001101010010101110101011111111121122221111221121212211222221111222121122121111112121212212212211222211111111111111111111", "positions_angstrom": [[5.554, 1.892, 5.985], [6.562, 4.452, 5.477], [10.26, 9.547, 7.423], [0.335, 1.472, 8.541], [4.855, 10.169, 7.35], [3.696, 0.195, 5.009], [7.822, 3.648, 9.475], [0.95, 10.071, 5.096], [1.386, 7.562, 15.053], [6.982, 8.707, 7.451], [5.445, 3.518, 6.279], [4.048, 2.736, 13.09], [6.246, 3.067, 11.597], [2.313, 3.588, 5.913], [0.058, 5.784, 7.688], [3.5, 7.139, 9.216], [10.421, 6.3, 16.869], [0.138, 5.9, 6.074], [1.889, 1.726, 8.145], [5.168, 6.776, 13.617], [4.656, 7.613, 8.255], [2.304, 6.72, 8.215], [1.687, 3.078, 17.751], [0.265, 5.395, 13.364], [2.177, 0.62, 5.469], [10.296, 10.442, 8.751], [6.0, 6.811, 12.117], [4.748, 1.039, 11.113], [8.735, 2.216, 11.436], [8.821, 9.131, 5.392], [3.919, 3.954, 5.822], [5.776, 3.847, 7.869], [0.394, 7.495, 5.724], [2.238, 0.575, 7.078], [6.264, 9.827, 5.209], [8.737, 0.58, 11.333], [7.304, 8.705, 5.837], [4.706, 2.573, 11.606], [1.053, 5.967, 8.918], [9.434, 8.765, 14.308], [9.01, 0.107, 9.771], [6.487, 5.813, 9.79], [2.57, 4.831, 12.237], [2.914, 4.682, 10.712], [7.601, 5.665, 5.919], [6.919, 4.729, 8.673], [7.723, 3.409, 11.092], [2.932, 8.309, 10.22], [7.612, 5.646, 7.542], [3.84, 5.9, 10.144], [9.173, 5.46, 5.473], [7.318, 10.457, 11.806], [2.057, 3.175, 7.461], [10.387, 9.056, 5.88], [0.85, 9.692, 9.727], [5.102, 0.3, 5.865], [7.156, 6.214, 11.199], [5.566, 8.991, 8.215], [1.552, 4.681, 9.764], [1.332, 8.41, 10.505], [8.096, 5.08, 15.581], [7.103, 7.134, 5.382], [2.96, 4.57, 14.853], [1.957, 2.213, 5.047], [9.731, -0.101, 14.093], [1.336, 4.87, 5.563], [5.344, 9.671, 9.676], [9.828, 0.099, 12.452], [3.886, 3.412, 10.506], [0.515, 7.05, 10.05], [2.969, 1.296, 9.256], [5.735, 0.186, 15.061], [4.91, 4.548, 15.694], [4.96, 5.126, 13.59], [8.669, 6.723, 19.184], [1.651, 7.024, 21.299], [5.145, 6.729, 15.359], [8.179, 4.144, 18.524], [8.651, 5.658, 22.775], [10.401, 4.359, 22.404], [5.154, 1.775, 21.302], [5.154, 5.655, 22.772], [10.28, 5.595, 18.733], [5.138, 1.407, 19.222], [2.42, 8.634, 13.653], [8.96, 7.851, 16.124], [6.899, 9.607, 22.401], [6.904, 4.362, 22.402], [10.356, 8.908, 17.119], [6.801, 0.23, 18.61], [6.9, 8.135, 21.01], [2.583, 4.426, 17.66], [1.65, 1.773, 21.304], [7.329, 8.892, 16.428], [1.65, 8.464, 22.824], [8.649, 0.406, 22.779], [5.392, 8.748, 15.923], [10.119, 10.232, 18.749], [10.399, 9.609, 22.402], [3.402, 2.884, 21.018], [10.402, 2.885, 21.016], [8.648, 8.464, 22.822], [5.155, 3.215, 22.829], [5.046, 9.794, 17.795], [1.748, 9.58, 18.799], [5.263, 6.869, 19.253], [1.543, 6.523, 19.197], [5.148, 0.406, 22.774], [10.401, 8.134, 21.012], [3.401, 8.136, 21.012], [2.446, 0.343, 16.778], [8.651, 7.023, 21.297], [3.518, 5.986, 18.623], [5.924, 8.363, 13.892], [5.15, 7.023, 21.298], [3.402, 4.359, 22.404], [2.117, 1.993, 18.902], [1.652, 5.654, 22.773], [8.521, 0.716, 14.735], [6.916, 5.681, 18.66], [7.722, 6.159, 16.798], [1.516, 2.592, 16.192], [1.911, 8.732, 16.802], [3.423, 9.183, 15.36], [8.652, 3.216, 22.829], [10.302, 1.076, 17.256], [10.398, 5.606, 20.817], [8.662, 1.492, 19.191], [8.651, 1.772, 21.304], [5.206, 4.989, 17.655], [1.651, 3.213, 22.832], [3.394, 0.357, 20.818], [3.552, 10.218, 13.028], [3.401, 5.608, 20.818], [10.397, 0.357, 20.819], [3.419, 0.36, 18.649], [5.151, 8.463, 22.825], [6.898, 0.357, 20.818], [8.882, 2.58, 17.454], [8.338, 9.474, 18.882], [1.648, 0.404, 22.776], [6.903, 5.607, 20.814], [6.904, 2.886, 21.015], [3.4, 9.61, 22.402], [8.621, 6.289, 14.591], [5.478, 9.527, 12.074], [6.819, 4.192, 15.268], [8.303, 7.358, 11.178], [9.743, 6.971, 12.693], [3.554, 4.383, 13.319], [1.018, 5.102, 15.325], [7.199, 0.659, 15.508], [3.743, 7.416, 13.04], [0.72, 0.199, 14.767], [7.313, 1.335, 16.964], [9.288, 4.003, 15.878], [1.06, 8.421, 12.105], [8.022, 4.901, 11.761], [3.733, 1.176, 14.848], [0.988, 1.044, 16.172], [3.283, 7.435, 17.345], [10.71, 3.647, 18.214], [4.194, 0.564, 9.744], [4.533, 2.582, 16.019]]}, "run_times": ["melt and quench of 2 cells with the learned potential PET-MAD, 64 runs (164 atoms): 2,115 to 5,025 s each on 4 vCPUs (AMD EPYC, Intel Xeon).", "r²SCAN relaxation, 128 runs (164 atoms): 393 to 2,494 s each on 16 vCPUs (AMD EPYC, Intel Xeon).", "HSE06 single point, 4 runs (164 atoms): 397 to 763 s each on 16 vCPUs (AMD EPYC)."]}